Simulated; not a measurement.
{"formula": "C9H6CrO3", "space_group": "P2_1/m", "property": "point defect", "of": {"defect": "O vacancy", "site": ["O", "4f", 0.4275, 0.0631, 0.2759]}, "method": {"name": "r²SCAN+rVV10 supercell at one k-point, searched from several starting structures in PBEsol, corrected for its size, and set against HSE06's band edges", "program": "VASP 6.6.1, with our DFT code for the band edges and the permittivity, and pydefect 0.10.1 for the correction", "known_error": "Seven anion vacancies' levels were 0.6 eV from measured ones on average; formation energies were 0.5 eV off for Schottky and Frenkel pairs, nearly all in halides, and a like calculation of neutral oxygen vacancies was 0.8 eV off."}, "notes": ["Charges from +2 to −2 were calculated, in a supercell of 114 atoms whose images lie 9.4 Å apart. There, at one mean-value k-point, away from Γ, VASP relaxed eleven defect structures with PBEsol, and then, with r²SCAN+rVV10, the best at each charge that the defect held. A relaxation stops, often at its first step in the second functional, once it is predicted to gain under 4 meV more in the first or 8 meV in the second, and that gain is counted. One that runs out of steps may have up to 50 meV left. The size correction (after Kumagai and Oba) uses a static permittivity of 3.6 to 3.9 by axis. Of two sites it is on the one that is lowest at a charge of 0, by 0.00 eV in PBEsol. Its other charges were started only there, and on another site its levels may differ.", "The remaining notes are on the crystal's structure and ground state.", "In a crystal of molecules, the gap in r²SCAN+rVV10 was typically 35 to 45% narrower than by G₀W₀ in our tests."], "caution": "Some of these results are doubtful; see the notes after them.", "structure": {"cell": {"a": 5.878, "b": 10.782, "c": 6.422, "beta": 99.8}, "sites": [["Cr", "2e", 0.1669, 0.25, 0.4828], ["H", "4f", 0.1074, 0.0187, 0.7316], ["H", "4f", 0.2559, 0.6345, 0.3968], ["H", "4f", 0.4698, 0.1351, 0.8642], ["C", "2e", 0.944, 0.25, 0.2491], ["C", "4f", 0.099, 0.6843, 0.3358], ["C", "4f", 0.1053, 0.1192, 0.7369], ["C", "4f", 0.3115, 0.1851, 0.8108], ["C", "4f", 0.3252, 0.1347, 0.3592], ["O", "2e", 0.7957, 0.25, 0.1048], ["O", "4f", 0.4275, 0.0631, 0.2759]], "relaxed_in": "r²SCAN+rVV10", "starting_structure": "a measured one from the Crystallography Open Database"}, "values": {"host_band_gap_eV": 4.17, "stable_charges": [0, -1], "transition_levels": [{"charges": "0/-1", "above_valence_band_eV": 3.72, "below_conduction_band_eV": 0.45}], "formation_energy_with_fermi_level_at_valence_band_top_eV": {"+1": 3.38, "0": 3.12, "-1": 6.84}, "formation_energy_with_fermi_level_in_mid_gap_eV": 3.12, "growth_for_these_energies": {"chemical_potentials_from_elements_at_0_K_eV": {"O": -2.6}, "in_equilibrium_with": ["the phases into which the crystal would decompose, in its place", "elemental C", "solid CH₄ from the Materials Project", "solid Cr(OH)₃ (structure by analogy)", "solid CrO(OH) from the Materials Project"]}, "opposite_growth": {"chemical_potentials_from_elements_at_0_K_eV": {"O": -2.56}, "in_equilibrium_with": ["the phases into which the crystal would decompose, in its place", "elemental C", "solid CH₄ from the Materials Project", "solid H₂O from the Materials Project"], "adds_to_formation_energy_eV": 0.05}, "unpaired_electrons": {"0": 0, "-1": 1}, "capture_of_a_carrier": {"charge_before": -1, "captures": "hole", "zero_phonon_line_eV": 3.72, "relaxation_energy_eV": 0.94, "mean_phonon_energy_meV": 64, "huang_rhys_factor": null, "classical_barrier_to_nonradiative_capture_eV": 2.04, "emission_peak_if_radiative_eV": 2.78, "emission_width_at_300_K_eV": 0.63}}, "ground_state": {"method": "r²SCAN+rVV10", "program": "our DFT code", "energy_above_hull_meV_per_atom": 354, "magnetic_order": "none"}, "notes_on_the_results": {"notes": ["Aligned by the mean electrostatic potential, HSE06's valence-band top lies 0.40 eV below r²SCAN+rVV10's, and its conduction-band bottom 0.44 eV above r²SCAN+rVV10's, whose gap is 3.34 eV with the supercell's settings. Unless it is said below, a deep level stays put while those edges move, so its depth changes by that edge's shift.", "No positive state was found to be stable in the gap (though the crossing (+1/0) lies only 0.26 eV inside the valence band).", "At a charge of 0, its nearest C (at first 1.16 Å away) moves by under 0.05 Å on average. At a charge of −1, with one unpaired electron and 61% of the atoms' spin on one Cr and one C, its nearest C (at first 1.16 Å away) moves about 0.2 Å inwards.", "At a charge of −2 it or the atoms near it can rearrange, but the best such structure that was found misses being stable by 0.47 eV where it comes nearest: its nearest C (at first 1.16 Å away) moves about 0.55 Å inwards.", "By these energies the crystal can't form from H₂ and O₂ at 1000 K and 1 bar (−0.71 eV for H and −1.10 eV for O), so, of the growths that its competing phases allow, the one that needs the least of those gases is taken, whether or not it is the best. These energies put the crystal 354 meV per atom above its competing phases of other formulas, so it is taken as level with them, which narrows the chemical potentials' range or fixes them.", "At a charge of −1 the defect can capture a hole from the valence-band top, which frees 3.72 eV. The atoms then move, by 4.7 amu^½ Å in mass-weighted distance, and give 0.94 eV to phonons, so the emission peaks at 2.78 eV. Of that relaxation, 0.10 eV is the correction for the cell's size, mostly for the ions' polarisation beyond it. The motion and its forces are only those within the cell. By the forces that set off that motion, the phonons' mean energy is 64 meV, and so the Huang–Rhys factor is 15. That makes the band 0.58 eV wide at half its height in the cold, and 0.63 eV at 300 K. The two states' parabolas cross 2.0 eV up, which is the classical barrier to capture without light. Any error in HSE06's gap passes into these energies. Stiff modes rule the phonons' mean energy, and far softer ones the atoms' motion, so that Huang–Rhys factor can't be trusted. The hole is taken from its band's edge, though by this method it first traps itself in this crystal, by 0.30 eV, which would lower the zero-phonon line by as much. In our tests in GaN, this method's emission peaks were 0.15 to 0.9 eV too low.", "These numbers aren't settled, and are only for information. With the Fermi level at the valence-band top, the formation energy came out at 11.48 eV at a charge of −2.", "With the Fermi level at the valence-band top, the formation energy is 4.46 eV at a charge of +2. By these runs that charge is never stable, and in a larger cell the defect may not keep it.", "No growth is in equilibrium with so unstable a crystal. Its own atoms' chemical potentials are on average 0.35 eV higher than those that are used, and one element's may be many times that, which would shift the formation energies, but not the levels.", "At a charge of +1, where it isn't stable, the last carriers may be the band's own, which only so small a cell holds near the defect. By this method, the last electron at a charge of −1 is bound hardly more deeply, if at all, than one that traps itself in the perfect crystal, which gains 0.48 eV with its self-interaction avoided. So it may belong or pass to the host, and that charge may not be stable. In such a compound of Cr, HSE06's gap may be too wide as well as too narrow, and the levels' depths err with it. The edges' error also passes into the formation energies of charged states, and of those with a shallow or localised carrier."]}, "run_times": {"this_property": ["Our DFT code, r²SCAN single point, 2 runs (38 atoms): 7 s (36 k-points) and 11 s (108 k-points) on 16 vCPUs (AMD EPYC).", "Our DFT code, r²SCAN single point with band energies, 3 runs (38 atoms): from 8 s (36 k-points, bands at 38 k-points) to 16 s (36 k-points, bands at 87 k-points) on 16 vCPUs, summing to 35 s.", "Our DFT code, HSE06 single point with band energies (38 atoms, 20 k-points, bands at 2 k-points): 2.6 min on 16 vCPUs (Intel Xeon).", "Our DFT code, r²SCAN DFPT Γ-point phonons, permittivity and Born charges with their ground state (38 atoms, 36 k-points, further k-points of its own for the field's response): 2.1 min on 16 vCPUs (Intel Xeon).", "pydefect, finite-size charge corrections, 13 runs: 2 to 3 s each on 4 vCPUs, summing to 30 s.", "Its runs, timed or not, include those on the perfect crystal, and any on an element, but not those behind its hull of competing phases."]}}